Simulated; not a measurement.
{"formula": "C15H13HgNOS2", "space_group": "Cc", "property": "electric field gradients and quadrupole couplings", "method": {"name": "r²SCAN+rVV10", "program": "dft", "known_error": "These runs use's own PAW data, which differ from the ground state's."}, "notes": ["The gradients are for atoms at rest. Vzz is the tensor's principal value of largest size. A coupling is the size of eQVzz/h, for the isotope's tabulated quadrupole moment Q (Stone, IAEA, INDC(NDS)-0833, 2021). A site's number counts its element's sites in the structure's order.", "Spin–orbit coupling is left out, which can move the gradients at and beside Hg. In our tests it moved some heavy elements' by next to nothing, and Bi's in Bi₂Se₃ by over half.", "We haven't compared a gradient at Hg with measurement, so the known error doesn't cover it.", "Our tests had no ²H, and no ¹⁴N in a molecule. Where water or a CH₃, NH₃ or NH₄ group turns, a measured coupling is an average, and can be far smaller."], "caution": "Some of these results are doubtful; see the notes after them.", "structure": {"cell": {"a": 8.191, "b": 21.312, "c": 8.42, "beta": 102.54}, "sites": [["N", "4a", 0.0004, 0.0234, 0.0042], ["H", "4a", 0.0029, 0.2874, 0.1946], ["H", "4a", 0.0337, 0.2915, 0.6267], ["H", "4a", 0.0592, 0.36, 0.7534], ["H", "4a", 0.1105, 0.0926, 0.1635], ["H", "4a", 0.1664, 0.445, 0.6874], ["H", "4a", 0.1928, 0.3463, 0.6137], ["H", "4a", 0.2473, 0.3466, 0.2437], ["H", "4a", 0.2902, 0.2423, 0.2417], ["H", "4a", 0.2943, 0.2599, 0.8301], ["H", "4a", 0.3669, 0.1524, 0.4275], ["H", "4a", 0.3817, 0.4605, 0.8343], ["H", "4a", 0.3664, 0.3514, 0.01], ["H", "4a", 0.4592, 0.3198, 0.4998], ["Hg", "4a", 0.2035, 0.07, 0.6418], ["C", "4a", 0.0218, 0.0834, 0.0501], ["C", "4a", 0.0372, 0.2475, 0.2749], ["C", "4a", 0.0669, 0.3412, 0.6347], ["C", "4a", 0.106, 0.4782, 0.597], ["C", "4a", 0.1237, 0.1447, 0.4847], ["C", "4a", 0.161, 0.4581, 0.1202], ["C", "4a", 0.1979, 0.2225, 0.3025], ["C", "4a", 0.2414, 0.1717, 0.4074], ["C", "4a", 0.2947, 0.4447, 0.269], ["C", "4a", 0.3213, 0.3823, 0.3175], ["C", "4a", 0.3909, 0.4901, 0.3666], ["C", "4a", 0.4196, 0.2793, 0.8511], ["C", "4a", 0.4365, 0.3678, 0.4587], ["C", "4a", 0.4744, 0.0435, 0.9805], ["C", "4a", 0.4617, 0.3307, 0.9547], ["O", "4a", 0.1026, 0.4134, 0.031], ["S", "4a", 0.3455, 0.0042, 0.3402], ["S", "4a", 0.4163, 0.1221, 0.9742]], "relaxed_in": "r²SCAN+rVV10", "starting_structure": "a measured one from the Crystallography Open Database"}, "values": {"sites": {"N": {"Vzz_1e21_V_per_m2": -8.61, "asymmetry": 0.32, "isotope": "14N", "quadrupole_coupling_size_MHz": 4.26, "highest_NQR_line_MHz": 3.53}, "H1": {"Vzz_1e21_V_per_m2": 2.73, "asymmetry": 0.07, "isotope": "2H", "quadrupole_coupling_size_MHz": 0.189, "highest_NQR_line_MHz": 0.145}, "H2": {"Vzz_1e21_V_per_m2": 2.68, "asymmetry": 0.05, "isotope": "2H", "quadrupole_coupling_size_MHz": 0.185, "highest_NQR_line_MHz": 0.141}, "H3": {"Vzz_1e21_V_per_m2": 2.57, "asymmetry": 0.02, "isotope": "2H", "quadrupole_coupling_size_MHz": 0.178, "highest_NQR_line_MHz": 0.134}, "H4": {"Vzz_1e21_V_per_m2": 2.65, "asymmetry": 0.08, "isotope": "2H", "quadrupole_coupling_size_MHz": 0.183, "highest_NQR_line_MHz": 0.141}, "H5": {"Vzz_1e21_V_per_m2": 2.85, "asymmetry": 0.16, "isotope": "2H", "quadrupole_coupling_size_MHz": 0.197, "highest_NQR_line_MHz": 0.156}, "H6": {"Vzz_1e21_V_per_m2": 2.66, "asymmetry": 0.02, "isotope": "2H", "quadrupole_coupling_size_MHz": 0.184, "highest_NQR_line_MHz": 0.139}, "H7": {"Vzz_1e21_V_per_m2": 2.78, "asymmetry": 0.02, "isotope": "2H", "quadrupole_coupling_size_MHz": 0.192, "highest_NQR_line_MHz": 0.145}, "H8": {"Vzz_1e21_V_per_m2": 2.77, "asymmetry": 0.07, "isotope": "2H", "quadrupole_coupling_size_MHz": 0.191, "highest_NQR_line_MHz": 0.147}, "H9": {"Vzz_1e21_V_per_m2": 2.77, "asymmetry": 0.05, "isotope": "2H", "quadrupole_coupling_size_MHz": 0.191, "highest_NQR_line_MHz": 0.146}, "H10": {"Vzz_1e21_V_per_m2": 2.64, "asymmetry": 0.07, "isotope": "2H", "quadrupole_coupling_size_MHz": 0.182, "highest_NQR_line_MHz": 0.14}, "H11": {"Vzz_1e21_V_per_m2": 2.67, "asymmetry": 0.09, "isotope": "2H", "quadrupole_coupling_size_MHz": 0.185, "highest_NQR_line_MHz": 0.143}, "H12": {"Vzz_1e21_V_per_m2": 2.67, "asymmetry": 0.07, "isotope": "2H", "quadrupole_coupling_size_MHz": 0.184, "highest_NQR_line_MHz": 0.142}, "H13": {"Vzz_1e21_V_per_m2": 2.76, "asymmetry": 0.05, "isotope": "2H", "quadrupole_coupling_size_MHz": 0.19, "highest_NQR_line_MHz": 0.145}, "Hg": {"Vzz_1e21_V_per_m2": -81.8, "asymmetry": 0.29, "Vzz_axis": "towards a neighbouring C", "isotope": "201Hg", "quadrupole_coupling_size_MHz": 765, "highest_NQR_line_MHz": 388}, "C1": {"Vzz_1e21_V_per_m2": 3.56, "asymmetry": 0.55}, "C2": {"Vzz_1e21_V_per_m2": 3.2, "asymmetry": 0.12}, "C3": {"Vzz_1e21_V_per_m2": 2.69, "asymmetry": 0.11}, "C4": {"Vzz_1e21_V_per_m2": 0.92, "asymmetry": 0.53}, "C5": {"Vzz_1e21_V_per_m2": 3.12, "asymmetry": 0.45}, "C6": {"Vzz_1e21_V_per_m2": 4.15, "asymmetry": 0.25}, "C7": {"Vzz_1e21_V_per_m2": 3.07, "asymmetry": 0.27}, "C8": {"Vzz_1e21_V_per_m2": 3.35, "asymmetry": 0.04}, "C9": {"Vzz_1e21_V_per_m2": 2.97, "asymmetry": 0.21}, "C10": {"Vzz_1e21_V_per_m2": 4.24, "asymmetry": 0.04}, "C11": {"Vzz_1e21_V_per_m2": 3.35, "asymmetry": 0.49}, "C12": {"Vzz_1e21_V_per_m2": 3.1, "asymmetry": 0.21}, "C13": {"Vzz_1e21_V_per_m2": 3.26, "asymmetry": 0.09}, "C14": {"Vzz_1e21_V_per_m2": -2.74, "asymmetry": 0.54}, "C15": {"Vzz_1e21_V_per_m2": 3.23, "asymmetry": 0.03}, "O": {"Vzz_1e21_V_per_m2": -16.3, "asymmetry": 0.01, "isotope": "17O", "quadrupole_coupling_size_MHz": 10.1, "highest_NQR_line_MHz": 3.02}, "S1": {"Vzz_1e21_V_per_m2": 17.1, "asymmetry": 0.71, "isotope": "33S", "quadrupole_coupling_size_MHz": 28.7, "highest_NQR_line_MHz": 15.5}, "S2": {"Vzz_1e21_V_per_m2": -20.7, "asymmetry": 0.93, "isotope": "33S", "quadrupole_coupling_size_MHz": 34.8, "highest_NQR_line_MHz": 19.8}}}, "ground_state": {"method": "r²SCAN+rVV10", "program": "dft", "energy_above_hull_meV_per_atom": 236, "magnetic_order": "none"}, "notes_on_the_results": {"notes": ["Where the asymmetry is near 1, Vzz's sign and axis say little.", "The remaining notes are on the crystal's structure and ground state.", "Its volume ends 7% smaller than in the measured structure from which it began. The calculation leaves out thermal and zero-point expansion.", "In our tests on crystals of molecules, so narrow a gap in r²SCAN+rVV10 was typically 25 to 40% narrower than HSE06's, which may itself be too narrow."]}, "run_times": {"this_property": ["r²SCAN+rVV10 single point with electric field gradients (66 atoms, 60 k-points): 2.5 min on 4 vCPUs (Intel Xeon)."]}}